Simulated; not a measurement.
{"formula": "ZnIn2S4", "space_group": "P6_3mc", "property": "band gap under pressure", "method": {"name": "r²SCAN+rVV10, from cells of slightly less and more volume with the shape and atoms relaxed, at 0 K", "program": "dft", "known_error": "In our tests of r²SCAN on nine mostly stiff crystals without moments, the gap's dE/d ln V was on average 1.0 eV from the measured one and its dE/dP 7 meV per GPa, though a soft crystal's error per GPa can be many times that."}, "notes": ["Its molecules, chains or layers are only weakly bound to one another, so the modulus, and any slope per GPa, is rough.", "The remaining notes are on the crystal's structure and ground state.", "A real form can lie above another if it is made at high pressure or temperature. DFT can also misrank two forms, as r²SCAN puts rutile above anatase, and hcp Co above bcc."], "caution": "The crystal's structure or ground state is in some doubt; see the notes after the results.", "structure": {"cell": {"a": 3.875, "c": 24.458}, "sites": [["Zn", "2a", 0, 0, 0], ["In", "2b", "1/3", "2/3", 0.1562], ["In", "2b", "1/3", "2/3", 0.8187], ["S", "2a", 0, 0, 0.1051], ["S", "2a", 0, 0, 0.3619], ["S", "2b", "1/3", "2/3", 0.7189], ["S", "2b", "1/3", "2/3", 0.9791]], "relaxed_in": "r²SCAN+rVV10", "starting_structure": "a measured one from the Crystallography Open Database"}, "values": {"gap_slope_with_pressure_meV_per_GPa": 71.5, "gap_slope_with_log_volume_eV": -3.53, "least_direct_gap_slope_with_log_volume_eV": -3.53, "hydrostatic_bulk_modulus_GPa": 49.4}, "ground_state": {"method": "r²SCAN+rVV10", "program": "dft", "energy_above_hull_meV_per_atom": 79, "band_gap_eV": 0.54, "magnetic_order": "none"}, "notes_on_the_results": {"notes": ["With 2% less and more volume (steps of 0.02 in ln V), and the shape and atoms relaxed, the pressure changes by +1.09 and −0.89 GPa, which is a bulk modulus of 49.4 GPa. Each 1% of volume changes a by 0.21% and c by 0.59%.", "The r²SCAN+rVV10 gap changes by +76 meV when squeezed and by −65 meV when stretched, so dE/d ln V is −3.53 eV and dE/dP is 71.5 meV per GPa.", "The gap stays direct, so the least direct gap has nearly the same slope.", "The remaining notes are on the crystal's structure and ground state.", "The crystal's relaxation moved far from the starting structure.", "The crystal lies 79 meV per atom above another structure of this formula, one from the Materials Project in space group Fd-3m.", "At its size, the gap in r²SCAN+rVV10 is typically 20 to 40% too narrow, by our tests, and can be under half the real one."]}, "run_times": {"this_property": ["r²SCAN+rVV10 relaxation in a fixed cell, 7 runs (14 atoms, 200 k-points): from 10 s (1 step) to 24 s (6 steps) on 16 vCPUs, summing to 2.1 min.", "r²SCAN+rVV10 single point with band energies, 3 runs (14 atoms, 128 k-points, bands at 24 k-points): 8 to 9 s each on 16 vCPUs (AMD EPYC), summing to 25 s.", "Together these used 41 vCPU-minutes."]}}